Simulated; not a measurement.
{"formula": "Ca2ZnBiN", "space_group": "P4/mmm", "property": "optical response and colour of a metal", "method": {"name": "r²SCAN", "program": "dft", "known_error": "In our tests on 21 metals, its reflectance near 633 nm missed the measured one by 4 percentage points in the median, but by 19 to 28 in copper, TiN and AuAl₂, and in an earlier test by 38 in VN."}, "notes": ["The spectrum is that of independent particles, without local fields or spin–orbit coupling. The free electrons' damping isn't calculated, but taken as 0.1 eV. The transitions between bands are smeared by 0.1 eV, and their lifetimes, which would smooth peaks and dips, are left out.", "A reflectance is a flat surface's at normal incidence, and the colour is that of its mirror reflection in daylight. They and ε are means over polarisations. The film is free-standing and has that mean ε, and the sunlight is AM1.5G. The sphere is far smaller than the wavelength, and a value for a range is a mean over photon energy.", "The lowest plasmon is taken as the first energy at which ε₁ rises through zero with an ε₂ under 2, or under 5 if that zero is sharp. The strongest peak of energy loss can lie far higher. Over 8 eV ε₁ often grazes zero, so the plasmon can be many eV wide, and another zero could have counted. Its energy hasn't been tested against measurement."], "values": {"unscreened_plasma_energy_of_free_electrons_eV": 2.26, "least_unscreened_plasma_energy_over_polarisations_eV": 1.64, "polarisation_of_plasmon_and_onset": "along c", "lowest_plasmon_eV": 13.87, "interband_onset_eV": null, "reflectance_percent": {"450 nm": 42, "550 nm": 38, "633 nm": 35, "650 nm": 34}, "permittivity_at_633_nm": {"ε1": 13, "ε2": 7.2}, "interband_ε2": {"0.5 eV": 21, "0.75 eV": 9.1, "1 eV": 5.4, "1.25 eV": 4.3, "1.5 eV": 4.0, "2 eV": 7.6, "3 eV": 12, "5 eV": 8.0}, "colour_CIELAB": {"L*": 68, "a*": -2, "b*": -5, "C*": 5}, "sunlight_absorbed_by_an_opaque_piece_percent": 62, "daylight_through_a_10_nm_film_percent": 35, "width_of_hyperbolic_range_eV": 0.42, "absorption_of_a_small_sphere_in_water_um2_per_um3": {"400 to 700 nm": 9.5, "700 to 1350 nm": 6.7}, "mean_interband_ε2_from_800_to_2500_nm": 8.2}, "structure": {"cell": {"a": 5.033, "c": 4.065}, "sites": [["Ca", "2e", 0, 0.5, 0.5], ["Zn", "1a", 0, 0, 0], ["Bi", "1c", 0.5, 0.5, 0], ["N", "1b", 0, 0, 0.5]], "relaxed_in": "r²SCAN", "starting_structure": "a calculated one from the Alexandria database"}, "ground_state": {"method": "r²SCAN", "program": "dft", "energy_above_hull_meV_per_atom": 59, "magnetic_order": "none"}, "notes_on_the_results": {"notes": ["The free electrons' plasma energy is 2.26 eV (1.6 across c and 3.1 along c). The plasmon is given for light polarised along c, where the crystal conducts best. That polarisation's ε₁ first rises through zero at 0.43 eV, but with an ε₂ of 41 that is too damped to count as a plasmon. The lowest zero that is sharp, or has little loss, is the plasmon at 13.87 eV.", "Up to 8 eV, the mean ε₂ of the transitions between bands has local peaks of 24 at 0.6 eV, 15 at 3.4 eV and 9.7 at 4.3 eV. For light polarised along c, the ε₂ of the transitions between bands is already over 1 at 0.3 eV, the lowest energy that is looked at, so no onset is given. A clear window, in which it stays under 1 just above the plasmon, is looked for only where the plasmon lies under 5 eV.", "At 633 nm, by axis, ε is 16 + 8.7i across c and 6.6 + 4.3i along c. Depending on the polarisation, it reflects 40% across c and 25% along c, a contrast of 15 points.", "Between 0.5 and 5 eV, a small sphere of it in water absorbs with its most prominent peak at 1.26 eV, where its cross-section for each volume is 11 μm² per μm³ and ε is −2.5 + 4.4i for the polarisation that absorbs most. By 5 eV that cross-section has risen further, to 54. The sphere's plasmon needs ε₁ near −3.5 and a small ε₂.", "From 0.71 eV to 1.13 eV the crystal is hyperbolic: ε₁ is negative for one polarisation and positive for another, and in both larger in size than ε₂. The loss matters least at 0.88 eV, where ε is 10 + 4.5i across c and −16 + 12i along c. Its lower end is set by the negative ε₁, and just beyond it ε is −29 + 30i along c. Its upper end is set by the negative ε₁, and just beyond it ε is −5.6 + 5.8i along c."]}, "run_times": {"this_property": ["r²SCAN single point with independent-particle optics (5 atoms, 588 k-points, 41 empty bands, k·p interpolation between the k-points): 5.1 min on 4 vCPUs (AMD EPYC)."]}}